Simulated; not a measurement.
{"formula": "SnSe2", "space_group": "P-3m1", "property": "point defect", "of": {"defect": "N on Se's site"}, "method": {"name": "r²SCAN+rVV10 supercell at one k-point, searched from several starting structures in PBEsol, corrected for its size, and set against HSE06's band edges", "program": "VASP 6.6.1, with our DFT code for the band edges and the permittivity, and pydefect 0.10.1 for the correction", "known_error": "Twenty-four acceptors' levels were 0.26 eV from measured ones on average, and mostly too deep; formation energies were 0.5 eV off for Schottky and Frenkel pairs, nearly all in halides, and a like calculation of neutral oxygen vacancies was 0.8 eV off."}, "notes": ["Charges from +3 to −1 were calculated, in a supercell of 54 atoms whose images lie 11.5 Å apart. There, at one mean-value k-point, away from Γ, VASP relaxed 16 defect structures with PBEsol, and then, with r²SCAN+rVV10, the best at each charge that the defect held. A relaxation stops, often at its first step in the second functional, once it is predicted to gain under 4 meV more in the first or 8 meV in the second, and that gain is counted. One that runs out of steps may have up to 50 meV left. The size correction (after Kumagai and Oba) uses a static permittivity of 8 to 21 by axis.", "N₂ is taken as no richer than at 1000 K and 1 bar, and all else is at 0 K."], "caution": "Some of these results are doubtful; see the notes after them.", "structure": {"cell": {"a": 3.825, "c": 6.232}, "sites": [["Sn", "1a", 0, 0, 0], ["Se", "2d", "1/3", "2/3", 0.2529]], "relaxed_in": "r²SCAN+rVV10", "starting_structure": "a measured one from the Crystallography Open Database"}, "values": {"host_band_gap_eV": 1.3, "stable_charges": null, "transition_levels": [{"charges": "+3/+1", "above_valence_band_eV": null, "below_conduction_band_eV": null}, {"charges": "+1/0", "above_valence_band_eV": null, "below_conduction_band_eV": null}, {"charges": "0/-1", "above_valence_band_eV": 0.78, "below_conduction_band_eV": 0.53}], "formation_energy_with_fermi_level_at_valence_band_top_eV": {"+3": null, "+2": null, "+1": null, "0": 3.38, "-1": 4.15}, "formation_energy_with_fermi_level_in_mid_gap_eV": 3.38, "growth_for_these_energies": {"favours_the_defect": "most", "chemical_potentials_from_elements_at_0_K_eV": {"N": -1.03, "Se": -0.37}, "in_equilibrium_with": ["N₂ gas at 1000 K and 1 bar", "solid SnSe from the Materials Project"]}, "unpaired_electrons": {"+3": null, "+1": 0, "0": 1, "-1": 0}, "capture_of_a_carrier": {"charge_before": -1, "captures": "hole", "zero_phonon_line_eV": 0.78, "relaxation_energy_eV": 0.42, "mean_phonon_energy_meV": 19, "huang_rhys_factor": 21.9, "classical_barrier_to_nonradiative_capture_eV": 0.07, "emission_peak_if_radiative_eV": null, "emission_width_at_300_K_eV": null}}, "ground_state": {"method": "r²SCAN+rVV10", "program": "our DFT code", "energy_above_hull_meV_per_atom": 0, "magnetic_order": "none"}, "notes_on_the_results": {"notes": ["Aligned by the mean electrostatic potential, HSE06's valence-band top lies 0.24 eV below r²SCAN+rVV10's, and its conduction-band bottom 0.16 eV above r²SCAN+rVV10's, whose gap is 0.90 eV with the supercell's settings. These values leave out spin–orbit coupling. Unless it is said below, a deep level stays put while those edges move, so its depth changes by that edge's shift.", "At a charge of −1, it has 3 Sn at 2.14 Å, where Se had 3 Sn at 2.71 Å, and lies 0.8 Å off the site. At a charge of 0, with one unpaired electron and 77% of the atoms' spin on one N, it has 3 Sn at 2.22 Å, where Se had 3 Sn at 2.71 Å, and lies 0.9 Å off the site. At a charge of +3, it has 1 Se at 1.85 Å and 3 Sn at 2.27 to 2.38 Å, where Se had 3 Sn at 2.71 Å, and lies 0.8 Å off the site, and one Se atom has moved 2.5 Å towards the defect's site.", "At a charge of −1 the defect can capture a hole from the valence-band top, which frees 0.78 eV. The atoms then move, by 2.9 amu^½ Å in mass-weighted distance, and give 0.42 eV to phonons, so the emission peaks at 0.35 eV. Of that relaxation, 0.09 eV is the correction for the cell's size, mostly for the ions' polarisation beyond it. The motion and its forces are only those within the cell. By the forces that set off that motion, the phonons' mean energy is 19 meV, and so the Huang–Rhys factor is 22. That makes the band 0.21 eV wide at half its height in the cold, and 0.36 eV at 300 K. The two states' parabolas cross 0.07 eV up, which is the classical barrier to capture without light. Any error in HSE06's gap passes into these energies. Stiff modes rule the phonons' mean energy, so the Huang–Rhys factor is a lower bound. By these energies so much of what the capture frees goes to phonons that it would hardly give light, so its peak and width are only for information. In our tests in GaN, this method's emission peaks were 0.15 to 0.9 eV too low.", "Where this defect's charge is +3, +2 or +1, an atom has left its site, or a carrier lies some way off, so the defect has no clear centre. The size correction's point charge is then put at whichever of several places, among the defect's parts, makes the correction largest. One point charge describes so extended a defect only roughly, so those energies and their levels are less sure.", "The closed shell at a charge of +1 came out unstable beside a stable open one, from whose structure it wasn't started. So a lower form or spin of it may have been missed, and its energy and levels aren't settled.", "These numbers aren't settled, and are only for information. With the Fermi level at the valence-band top, the formation energy came out at 3.88 eV at a charge of +1.", "Its structure at a charge of +1 isn't described here, and may differ by bonds that are broken or made. Only the nearest neighbours are listed, so longer bonds may be left out.", "At one or more charges, the potentials at the distant atoms, on which the correction for the supercell's size is aligned, disagree among themselves. So that correction is unusually uncertain there, and the values that it's likeliest to spoil aren't given.", "With two or more holes, this defect may have a lower structure than the search found, since the atoms around it can then bond or move in more ways than were tried. So the values that this is likeliest to change aren't given, and the others are for the structures that were found.", "The remaining notes are on the crystal's structure and ground state.", "At its size, the gap in r²SCAN+rVV10 is typically 20 to 40% too narrow, by our tests, and can be under half the real one."]}, "run_times": {"this_property": ["Our DFT code, r²SCAN single point, 2 runs (3 atoms): 4 s (144 k-points) and 5 s (576 k-points) on 4 vCPUs (AMD EPYC).", "Our DFT code, r²SCAN single point with band energies, 4 runs (3 atoms): from 4 s (320 k-points, bands at 36 k-points) to 6 s (320 k-points, bands at 192 k-points) on 4 vCPUs (AMD EPYC), summing to 19 s.", "Our DFT code, HSE06 single point with band energies (3 atoms, 240 k-points, bands at 5 k-points): 42 s on 16 vCPUs (AMD EPYC).", "Our DFT code, r²SCAN DFPT Γ-point phonons, permittivity and Born charges with their ground state (3 atoms, 320 k-points, 320-point k-mesh for the density and further k-points of its own for the field's response): 48 s on 4 vCPUs (AMD EPYC).", "pydefect, finite-size charge corrections, 22 runs: 2 to 3 s each on 4 vCPUs (AMD EPYC), summing to 46 s.", "Its runs, timed or not, include those on the perfect crystal, and any on an element, but not those behind its hull of competing phases."]}}